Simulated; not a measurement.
{"material": "amorphous SiO₂/largely crystalline HfO₂ with an oxide layer of 50% La and 50% Ta", "family": "dipole layers between amorphous silica and largely crystalline hafnia", "design": {"dopant": "La", "codopant": "Ta", "share": 50}, "added_cations_1e14_per_cm2": {"La": 3.63, "Ta": 3.63}, "method": "Learned potentials made this structure. NEP89 quenched the two films, and PET-MAD relaxed them, and then, with every mass set to 25 u, melted the middle of the stack at 5000 K, held it at 3200 K for 4.5 ps, cooled it to 1400 K in 9 ps and then to 100 K, and relaxed it. r²SCAN at 500 eV (PAW, Γ point, dipole correction) then relaxed it for up to 12 steps, towards 0.12 eV/Å. Atoms tagged 0 stayed where the potentials put them, and those tagged 2 moved as one body. The undoped stacks' and crystalline oxides' values were calculated beforehand in the DFT code, with the same PAW files. A threshold shift is the vacuum step of a blank, which is the same stack with a layer of HfO₂, less this stack's.", "check_against_measurements": "This method missed its check: for six elements, differences between mean shifts were 0.32 V off, where 0.25 was allowed and predicting no change gives 0.44. That supports a large change's direction, and not its size. The other quantities are unchecked.", "limits": "There is no silicon channel, gate metal or fixed charge, and the layer was put at the interface by hand. The potentials have no explicit long-range electrostatics. PET-MAD's energies favour large dipoles more than r²SCAN's do, so it probably exaggerates differences between layers. The slab's free faces can set its gap. The melt's height is fixed by an assumed volume for each oxide, which the added thickness mostly repeats.", "note": "This is one small glass. Its step scatters from glass to glass by 0.6 to 1.2 V, depending on the layer, so only the mean of many is a prediction. A state's shares are as the DFT code divides it among the atoms, and another division would give other shares.", "zero_of_the_shifts": "The blank only adds HfO₂ to HfO₂, which should shift nothing, yet its vacuum step lies 0.26 ± 0.05 V from that of the stack with no layer, for an unknown cause. So the zero of these shifts is unsure by about that much, and those from the blank were mostly more negative than the measured ones.", "threshold_shift_of_all_cells_V": {"mean": -0.384, "standard_error": 0.066, "cells": 128, "mean_from_the_stack_with_no_layer": -0.119}, "r2SCAN": {"vacuum_step_hafnia_less_silica_eV": -0.762, "slab_gap_eV": 4.184, "highest_filled_state_shares": {"O": 0.95, "Si": 0.0, "Hf": 0.04, "Ta": 0.0, "La": 0.01}, "lowest_empty_state_shares": {"O": 0.34, "Si": 0.01, "Hf": 0.06, "Ta": 0.57, "La": 0.02}, "threshold_shift_V": -0.012, "largest_force_left_eV_per_angstrom": 0.179, "dopants": {"La": {"effective_coordination_number": 5.71, "oxygen_bond_angstrom": 2.414, "share_of_its_oxygens_on_Si": 0.4, "share_of_its_oxygens_on_Hf": 0.45}, "Ta": {"effective_coordination_number": 5.0, "oxygen_bond_angstrom": 1.949, "share_of_its_oxygens_on_Si": 0.29, "share_of_its_oxygens_on_Hf": 0.57}}, "Si_O_Si_bridges": 42, "oxygens_on_one_Si": 12, "O_O_bonds": 0}, "structure_from_the_learned_potentials": {"cell_angstrom": [10.5, 10.5, 30.0], "elements": "O O O O O O Si O O O O Si O Si O O O O O O Si Si O O O Si O O Si Si O O Si O O O Si Si O O O Si O Si O Si O O O O O Si Si Si O O Si Si O Si O Si O Si O O O Si O O O Si O O O Hf O O O Hf Hf Hf O O O Hf Hf O O O O O O O O O O O Hf O O Hf O Hf O Hf O O Hf Hf O O Hf O O Hf Hf Hf O O O O O Hf Hf Hf O O O O O O Hf O O O Hf Hf O O Hf Hf O O Ta La O O O O La O O O O Ta O La O O O La O Ta Ta O O O", "tags": "100011010110110101000100011010111101001101001011100110001101101100100010121122221211212212122221111112212112212121122112222121111212211211122212111111111111111111111111", "positions_angstrom": [[0.326, 3.186, 16.378], [0.661, 9.747, 8.393], [6.392, 0.08, 6.128], [7.056, 6.276, 8.018], [9.625, 1.463, 12.125], [6.455, 4.815, 9.999], [3.548, 4.322, 8.64], [1.632, 0.384, 12.721], [1.014, 5.761, 5.77], [1.79, 9.124, 10.81], [5.986, 8.31, 13.652], [2.032, 4.522, 6.069], [5.191, 6.767, 11.597], [6.952, 9.425, 10.134], [0.21, 8.219, 6.275], [8.773, 2.289, 9.717], [8.786, 9.761, 7.118], [3.858, 5.274, 9.919], [6.623, 9.384, 8.542], [3.448, 2.837, 9.287], [7.683, 5.137, 8.949], [5.104, 8.257, 12.235], [4.848, 4.446, 7.67], [6.923, 8.059, 6.193], [3.56, 4.6, 5.417], [10.364, 6.1, 9.776], [5.143, 4.264, 12.173], [0.083, 6.417, 8.181], [1.575, 10.218, 9.638], [8.781, 2.547, 8.142], [7.958, 8.215, 10.426], [1.334, 2.952, 12.055], [2.067, 9.263, 12.404], [3.642, 8.844, 12.604], [0.452, 0.403, 6.015], [7.703, 4.72, 13.816], [10.4, 6.648, 6.571], [6.131, 1.59, 6.695], [0.89, 5.041, 10.474], [9.361, 9.251, 12.445], [1.228, 3.154, 5.62], [1.043, 4.57, 12.064], [7.602, 1.926, 7.255], [0.953, 1.858, 6.581], [10.384, 7.415, 10.727], [5.069, 4.354, 6.064], [8.847, 5.582, 9.968], [5.655, 9.26, 11.09], [7.335, 2.619, 11.926], [2.431, 1.623, 7.19], [10.278, 2.245, 7.635], [0.752, 1.479, 11.829], [8.34, 1.665, 11.118], [3.51, 1.493, 8.383], [5.62, 2.829, 5.743], [5.017, 1.381, 7.849], [9.099, 7.96, 11.564], [9.026, 5.653, 13.528], [8.871, 6.285, 6.085], [5.172, 5.304, 10.891], [0.867, 1.022, 10.284], [7.275, 6.494, 6.426], [10.06, 4.7, 12.765], [3.31, 1.651, 17.446], [2.263, 4.556, 7.681], [8.531, 4.134, 8.01], [7.602, 0.293, 10.715], [10.399, 9.663, 6.947], [6.222, 5.468, 5.671], [3.064, 0.186, 9.192], [1.374, 8.51, 13.635], [7.186, 9.444, 7.007], [6.775, 6.148, 16.311], [4.023, 10.311, 24.571], [1.987, 8.608, 19.342], [9.051, 2.049, 20.268], [9.259, 2.664, 22.569], [7.519, 7.871, 24.525], [7.525, 10.314, 24.573], [5.77, 3.912, 24.153], [5.618, 0.146, 20.428], [7.522, 1.254, 23.048], [9.605, 6.273, 14.926], [4.5, 9.024, 20.012], [4.021, 2.618, 24.52], [3.657, 8.756, 17.862], [4.025, 6.498, 23.047], [9.272, 0.134, 22.759], [4.807, 2.395, 17.374], [4.02, 5.061, 24.579], [7.411, 1.074, 21.006], [2.265, 2.658, 22.568], [0.525, 5.058, 24.583], [9.267, 7.912, 22.568], [5.774, 0.135, 22.756], [0.704, 1.508, 20.756], [7.809, 3.57, 20.258], [2.894, 1.485, 15.931], [9.177, 7.88, 20.4], [8.727, 7.908, 18.342], [7.17, 8.998, 20.077], [5.775, 9.163, 24.145], [5.768, 2.662, 22.565], [6.222, 4.516, 20.713], [7.52, 5.063, 24.583], [7.433, 9.66, 17.995], [9.731, 0.704, 15.298], [0.515, 2.616, 24.524], [9.269, 3.913, 24.158], [5.748, 7.45, 19.905], [5.774, 5.382, 22.763], [4.175, 6.462, 21.002], [7.522, 6.501, 23.053], [4.44, 3.766, 20.249], [10.084, 2.99, 18.764], [2.276, 9.16, 24.146], [0.526, 6.495, 23.051], [8.608, 6.707, 16.684], [7.174, 0.423, 16.306], [2.281, 7.907, 22.561], [7.515, 2.62, 24.526], [4.029, 7.869, 24.519], [9.274, 5.386, 22.771], [2.705, 2.989, 20.453], [4.022, 1.249, 23.046], [1.15, 10.432, 19.405], [2.296, 5.009, 16.821], [7.409, 6.479, 20.953], [0.357, 6.796, 20.845], [0.531, 7.866, 24.517], [4.362, 6.627, 15.46], [2.274, 5.38, 22.761], [9.273, 9.165, 24.151], [10.088, 9.565, 20.222], [2.18, 8.431, 16.511], [0.523, 10.307, 24.576], [9.535, 1.779, 17.022], [2.344, 6.782, 20.17], [7.734, 2.992, 16.725], [2.27, 0.132, 22.757], [0.521, 1.248, 23.05], [2.271, 3.912, 24.153], [2.408, 2.616, 18.44], [5.775, 7.911, 22.561], [5.774, 7.855, 15.59], [4.663, 5.014, 17.26], [5.5, 3.65, 15.083], [6.598, 1.685, 14.182], [8.501, 6.826, 12.573], [3.624, 6.823, 18.542], [8.126, 10.211, 14.063], [8.612, 0.813, 18.627], [1.811, 4.774, 19.697], [4.691, 9.288, 16.02], [7.767, 8.496, 15.924], [6.391, 3.496, 13.368], [5.831, 8.144, 17.857], [1.945, 6.544, 14.952], [3.146, 0.238, 18.269], [2.063, 5.392, 12.961], [10.112, 5.652, 17.632], [1.446, 10.342, 15.402], [5.952, 0.373, 18.567], [0.848, 4.275, 17.825], [6.29, 2.085, 16.132], [0.501, 0.41, 17.634], [6.036, 5.566, 19.049], [3.932, 1.268, 20.912]]}, "structure_after_r2SCAN": {"cell_angstrom": [10.5, 10.5, 30.0], "elements": "O O O O O O Si O O O O Si O Si O O O O O O Si Si O O O Si O O Si Si O O Si O O O Si Si O O O Si O Si O Si O O O O O Si Si Si O O Si Si O Si O Si O Si O O O Si O O O Si O O O Hf O O O Hf Hf Hf O O O Hf Hf O O O O O O O O O O O Hf O O Hf O Hf O Hf O O Hf Hf O O Hf O O Hf Hf Hf O O O O O Hf Hf Hf O O O O O O Hf O O O Hf Hf O O Hf Hf O O Ta La O O O O La O O O O Ta O La O O O La O Ta Ta O O O", "tags": "100011010110110101000100011010111101001101001011100110001101101100100010121122221211212212122221111112212112212121122112222121111212211211122212111111111111111111111111", "positions_angstrom": [[-0.169, 3.243, 16.048], [0.661, 9.747, 8.393], [6.392, 0.08, 6.128], [7.056, 6.276, 8.018], [9.66, 1.409, 12.047], [6.459, 4.767, 9.986], [3.548, 4.322, 8.64], [1.651, 0.322, 12.583], [1.014, 5.761, 5.77], [1.746, 9.055, 10.689], [5.937, 8.304, 13.533], [2.032, 4.522, 6.069], [5.203, 6.721, 11.545], [7.016, 9.354, 10.102], [0.21, 8.219, 6.275], [8.693, 2.321, 9.725], [8.786, 9.761, 7.118], [3.858, 5.267, 9.912], [6.623, 9.384, 8.542], [3.448, 2.837, 9.287], [7.683, 5.137, 8.949], [5.087, 8.218, 12.129], [4.848, 4.446, 7.67], [6.923, 8.059, 6.193], [3.56, 4.6, 5.417], [10.372, 6.047, 9.763], [5.122, 4.189, 12.137], [0.083, 6.417, 8.181], [1.579, 10.219, 9.601], [8.781, 2.547, 8.142], [8.001, 8.121, 10.334], [1.382, 2.902, 12.008], [2.063, 9.198, 12.262], [3.629, 8.814, 12.444], [0.452, 0.403, 6.015], [7.694, 4.445, 13.775], [10.4, 6.648, 6.571], [6.131, 1.59, 6.695], [0.884, 4.924, 10.363], [9.216, 9.034, 12.524], [1.228, 3.154, 5.62], [1.059, 4.506, 11.959], [7.602, 1.926, 7.255], [0.953, 1.858, 6.581], [10.394, 7.289, 10.812], [5.069, 4.354, 6.064], [8.852, 5.554, 9.955], [5.706, 9.228, 11.034], [7.255, 2.309, 12.062], [2.431, 1.623, 7.19], [10.278, 2.245, 7.635], [0.771, 1.454, 11.751], [8.338, 1.605, 11.106], [3.51, 1.493, 8.383], [5.62, 2.829, 5.743], [5.017, 1.381, 7.849], [9.029, 7.789, 11.561], [8.918, 5.469, 13.397], [8.871, 6.285, 6.085], [5.174, 5.249, 10.879], [0.869, 1.034, 10.2], [7.275, 6.494, 6.426], [10.085, 4.634, 12.684], [2.846, 1.69, 17.128], [2.263, 4.556, 7.681], [8.531, 4.134, 8.01], [7.729, 0.184, 10.663], [10.399, 9.663, 6.947], [6.222, 5.468, 5.671], [3.064, 0.186, 9.192], [1.309, 8.426, 13.422], [7.186, 9.444, 7.007], [6.565, 6.159, 16.104], [3.687, 10.365, 24.22], [1.693, 8.635, 19.03], [8.723, 2.133, 19.969], [8.924, 2.719, 22.219], [7.184, 7.925, 24.175], [7.19, 10.368, 24.223], [5.435, 3.966, 23.803], [5.309, 0.301, 19.955], [7.186, 1.308, 22.698], [9.463, 6.228, 14.74], [4.228, 9.152, 19.62], [3.685, 2.672, 24.17], [3.348, 8.776, 17.532], [3.69, 6.553, 22.697], [8.937, 0.189, 22.409], [4.299, 2.454, 17.172], [3.684, 5.116, 24.228], [7.034, 1.174, 20.657], [1.93, 2.712, 22.218], [0.19, 5.112, 24.233], [8.932, 7.966, 22.217], [5.439, 0.19, 22.406], [0.369, 1.537, 20.453], [7.444, 3.647, 19.954], [2.434, 1.57, 15.614], [8.903, 7.856, 20.108], [8.485, 7.915, 18.082], [6.838, 9.132, 19.737], [5.439, 9.218, 23.795], [5.432, 2.716, 22.215], [5.838, 4.553, 20.398], [7.185, 5.117, 24.232], [7.283, 9.625, 17.727], [9.542, 0.782, 14.924], [0.18, 2.67, 24.173], [8.934, 3.967, 23.807], [5.447, 7.538, 19.622], [5.438, 5.437, 22.413], [3.851, 6.529, 20.661], [7.187, 6.556, 22.703], [4.098, 3.793, 19.83], [9.732, 2.997, 18.463], [1.94, 9.215, 23.796], [0.19, 6.55, 22.7], [8.394, 6.705, 16.424], [7.333, 0.465, 16.14], [1.946, 7.962, 22.211], [7.179, 2.674, 24.176], [3.694, 7.923, 24.168], [8.938, 5.44, 22.421], [2.336, 3.028, 20.121], [3.686, 1.304, 22.695], [0.811, 10.445, 19.099], [2.021, 4.885, 16.554], [7.11, 6.585, 20.626], [0.05, 6.793, 20.523], [0.195, 7.921, 24.167], [4.138, 6.675, 15.266], [1.938, 5.434, 22.41], [8.938, 9.219, 23.801], [9.823, 9.535, 19.957], [1.891, 8.398, 16.227], [0.188, 10.362, 24.226], [9.164, 1.702, 16.721], [2.03, 6.789, 19.802], [7.301, 2.916, 16.779], [1.935, 0.186, 22.407], [0.186, 1.302, 22.7], [1.936, 3.966, 23.803], [1.893, 2.544, 18.168], [5.439, 7.965, 22.211], [5.564, 7.872, 15.436], [4.423, 4.975, 17.004], [5.37, 3.603, 15.091], [6.116, 1.517, 14.239], [8.32, 6.582, 12.407], [3.327, 6.855, 18.213], [7.853, 10.267, 13.834], [8.375, 0.772, 18.458], [1.489, 4.78, 19.394], [4.475, 9.36, 15.753], [7.574, 8.507, 15.726], [6.227, 3.337, 13.415], [5.595, 8.194, 17.571], [1.728, 6.485, 14.743], [2.788, 0.244, 17.898], [2.1, 5.37, 12.773], [9.875, 5.704, 17.428], [1.133, 10.301, 15.109], [5.714, 0.57, 18.015], [0.495, 4.222, 17.493], [5.949, 1.869, 16.23], [0.124, 0.34, 17.312], [5.723, 5.66, 18.78], [3.611, 1.327, 20.544]]}, "run_times": ["melt and quench of 2 cells with the learned potential PET-MAD, 64 runs (168 atoms): 2,310 to 6,753 s each on 4 vCPUs (AMD EPYC, Intel Xeon).", "r²SCAN relaxation, 128 runs (168 atoms): 128 to 709 s each on 16 vCPUs (AMD EPYC, Intel Xeon).", "HSE06 single point, 4 runs (168 atoms): 451 to 754 s each on 16 vCPUs (AMD EPYC)."]}